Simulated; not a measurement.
{"formula": "CsLaZn2Br8", "space_group": "R-3", "property": "refractive index and optical absorption", "method": {"name": "r²SCAN+rVV10 by independent particles, moved to HSE06's gap, without excitons, local fields, phonons or spin–orbit coupling", "program": "dft", "known_error": "In our tests on 54 crystals with direct gaps over 1.2 eV, it missed the refractive index measured below the gap by 3% on average, while Abbe numbers were about a quarter too high, and absorption near the edge was often only half the measured."}, "notes": ["r²SCAN+rVV10 misplaces the f levels of La, so the transitions from or to them are unreliable.", "The onsets rest on HSE06's gap, which is too narrow in such halides, and leave out excitons, which lower a real edge and so take back part of that error. In our tests on five, that gap lay from 1.5 eV under the measured edge of absorption to 0.3 above it.", "Coordinates of k are in the reciprocal axes of the conventional cell.", "The remaining notes are on the crystal's structure and ground state.", "The gap of a halide in r²SCAN+rVV10 is typically 25 to 35% too narrow, by our tests."], "values": {"refractive_index_at_long_wavelengths": 1.84, "electronic_permittivity": 3.4, "refractive_index_at_589_nm": 1.88, "refractive_index_at_589_nm_by_polarisation": {"across c": 1.88, "along c": 1.9}, "birefringence_at_long_wavelengths": 0.017, "birefringence_at_589_nm": 0.02, "abbe_number": 30, "onset_of_direct_absorption_at_1_per_μm_eV": 4.43, "onset_above_band_gap_eV": 0.17, "onset_of_direct_absorption_at_10_per_μm_eV": 5.25, "direct_absorption_at_589_nm_per_μm": 0, "efficiency_of_an_ideal_solar_cell_0.5_μm_thick_by_direct_absorption_percent": 0.0}, "structure": {"cell": {"a": 6.827, "c": 29.457}, "sites": [["Cs", "3a", 0, 0, 0], ["La", "3b", 0, 0, 0.5], ["Zn", "6c", 0, 0, 0.2555], ["Br", "6c", 0, 0, 0.3342], ["Br", "18f", 0.0098, 0.3571, 0.5579]], "relaxed_in": "r²SCAN+rVV10", "starting_structure": "a calculated one from the Alexandria database"}, "ground_state": {"method": "r²SCAN+rVV10", "program": "dft", "energy_above_hull_meV_per_atom": 49, "magnetic_order": "none"}, "notes_on_the_results": {"notes": ["Every transition is moved up by 0.99 eV, which makes the least direct gap 4.37 eV, as in HSE06. The band gap in HSE06 is 4.26 eV, and without phonons nothing is absorbed between the two.", "The transition across r²SCAN+rVV10's least direct gap, at a point near k = (0.32, 0.32, 0.68), is weak: its Kane energy 2|p|²/m is 0.01 eV, as a mean over polarisations (0.02 across c and 0.00 along c). That is summed over the 3 transitions within about 0.03 eV of the lowest. The first transition at that point whose mean Kane energy is 1 eV or more lies 1.58 eV higher.", "The polarisations' onsets lie close together: their spread, from where one reaches 1 per μm to where all do, is 0.07 eV.", "Up to 11 eV, the mean ε₂, smoothed by 0.1 eV, has peaks of 3.4 at 6.0 eV, 3.9 at 7.4 eV and 4.7 at 9.2 eV.", "Spin–orbit coupling, which is left out, narrows the band gap by 0.10 eV, but hardly changes the least direct one."]}, "run_times": {"this_property": ["HSE06 single point with band energies (12 atoms, 16 k-points, bands at 3 k-points): 31 s on 16 vCPUs (Intel Xeon).", "r²SCAN+rVV10 single point with independent-particle optics (12 atoms, 49 k-points, 131 bands, k·p interpolation between the k-points): 71 s on 4 vCPUs (Intel Xeon).", "r²SCAN+rVV10 single point with independent-particle optics (12 atoms, 49 k-points, 1 k-point for the optics, 41 empty bands): 52 s on 4 vCPUs (Intel Xeon).", "Together these used 16 vCPU-minutes."]}}